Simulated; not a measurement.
{"series": "Ions by the loss of CH2OH from the hydroxyl compounds ROH, in the gas", "what_changes": "the group R", "about": "These values are gathered from the members' own records, and the series may have further members that aren't given here. A pair of members is compared in the methods that have both. The methods disagree on it if two put it in opposite orders, each by more than any stated margin, and it's otherwise too close to tell if one is within that margin. Signs are counted likewise. A percentage is null where the mean size is within the margin. Agreement between methods doesn't show that they're right.", "quantities": [{"quantity": "the threshold at 0 K of dissociative attachment, with the electron on what is lost, in eV", "methods_and_checks": ["A threshold is the least energy that an electron has to bring for the parts at rest, with no barrier or resonance calculated, and a negative one means that the step gives out energy. Single points in PySCF, in a triple-zeta basis with diffuse functions (quadruple zeta for CCSD(T)), on ωB97X-D3(BJ) structures, with a shared spin–orbit shift and, unless the value is vertical, zero-point energy. A member may never have been made. Each ion has the lowest form that any start reached. Other isomers weren't searched for, and may lie lower. Thresholds of attachment aren't checked against measurements."], "members": [{"member": "e⁻ + nPrOH → C2H5 + CH2OH⁻", "ωB97M-V": 3.83, "PBE0-D3(BJ)": 3.88, "r²SCAN-D4": 3.66, "B2GP-PLYP-D3(BJ)": 3.84, "CCSD(T)": 3.83}, {"member": "e⁻ + nBuOH → nPr + CH2OH⁻", "ωB97M-V": 3.83, "PBE0-D3(BJ)": 3.88, "r²SCAN-D4": 3.67, "B2GP-PLYP-D3(BJ)": 3.84, "CCSD(T)": 3.84}], "agreement": {"margin": 0.05, "all methods": {"on_each_member's_sign": {"agree": 2, "disagree": 0}, "on_each_pair's_order": {"agree": 0, "disagree": 0, "too_close_to_tell": 1}}, "PBE0-D3(BJ) against ωB97M-V": {"on_each_member's_sign": {"agree": 2, "disagree": 0}, "on_each_pair's_order": {"agree": 0, "disagree": 0, "too_close_to_tell": 1}, "mean_difference": 0.05, "mean_absolute_difference_as_percent_of_the_mean_size": 1.3, "mean_absolute_difference_in_changes_between_members_as_percent_of_their_mean_size": null}, "r²SCAN-D4 against ωB97M-V": {"on_each_member's_sign": {"agree": 2, "disagree": 0}, "on_each_pair's_order": {"agree": 0, "disagree": 0, "too_close_to_tell": 1}, "mean_difference": -0.165, "mean_absolute_difference_as_percent_of_the_mean_size": 4.3, "mean_absolute_difference_in_changes_between_members_as_percent_of_their_mean_size": null}, "B2GP-PLYP-D3(BJ) against ωB97M-V": {"on_each_member's_sign": {"agree": 2, "disagree": 0}, "on_each_pair's_order": {"agree": 0, "disagree": 0, "too_close_to_tell": 1}, "mean_difference": 0.01, "mean_absolute_difference_as_percent_of_the_mean_size": 0.3, "mean_absolute_difference_in_changes_between_members_as_percent_of_their_mean_size": null}, "CCSD(T) against ωB97M-V": {"on_each_member's_sign": {"agree": 2, "disagree": 0}, "on_each_pair's_order": {"agree": 0, "disagree": 0, "too_close_to_tell": 1}, "mean_difference": 0.005, "mean_absolute_difference_as_percent_of_the_mean_size": 0.1, "mean_absolute_difference_in_changes_between_members_as_percent_of_their_mean_size": null}}}, {"quantity": "the threshold at 0 K of dissociative ionisation, in eV", "methods_and_checks": ["A threshold is the least energy that an electron has to bring for the parts at rest, with no barrier or resonance calculated, and a negative one means that the step gives out energy. Single points in PySCF, in a triple-zeta basis with diffuse functions (quadruple zeta for CCSD(T)), on ωB97X-D3(BJ) structures, with a shared spin–orbit shift and, unless the value is vertical, zero-point energy. A member may never have been made. Each ion has the lowest form that any start reached. Other isomers weren't searched for, and may lie lower. The check that follows covers only the members that are marked as within it. On 16 measured thresholds of dissociative ionisation (of halomethanes, three hydrides and three carbonyls), ωB97M-V is off by a mean of 0.25 eV (2.1%), which passes the limit of 3% that was set beforehand, as do its trends."], "members": [{"member": "e⁻ + nPrOH → C2H5⁺ + CH2OH + 2 e⁻", "note": "It's within the check.", "ωB97M-V": 11.6, "PBE0-D3(BJ)": 11.63, "r²SCAN-D4": 11.52, "B2GP-PLYP-D3(BJ)": 11.61, "CCSD(T)": 11.72}, {"member": "e⁻ + nBuOH → nPr⁺ (rearranged) + CH2OH + 2 e⁻", "note": "nPr⁺ has 1 stretched or broken C–H bond (1.97 Å) and 1 new C–H contact at a bonding distance (1.12 Å). So this value isn't comparable with an intact ion's.", "ωB97M-V": 10.7, "PBE0-D3(BJ)": 10.68, "r²SCAN-D4": 10.49, "B2GP-PLYP-D3(BJ)": 10.71, "CCSD(T)": 10.93}, {"member": "e⁻ + HOCH2CH2OH → CH2OH⁺ + CH2OH + 2 e⁻", "note": "It's within the check.", "ωB97M-V": 11.04, "PBE0-D3(BJ)": 11.08, "r²SCAN-D4": 10.97, "B2GP-PLYP-D3(BJ)": 11.0, "CCSD(T)": 11.11}], "agreement": {"margin": 0.05, "all methods": {"on_each_member's_sign": {"agree": 3, "disagree": 0}, "on_each_pair's_order": {"agree": 3, "disagree": 0}}, "PBE0-D3(BJ) against ωB97M-V": {"on_each_member's_sign": {"agree": 3, "disagree": 0}, "on_each_pair's_order": {"agree": 3, "disagree": 0}, "mean_difference": 0.0167, "mean_absolute_difference_as_percent_of_the_mean_size": 0.3, "mean_absolute_difference_in_changes_between_members_as_percent_of_their_mean_size": 6.7}, "r²SCAN-D4 against ωB97M-V": {"on_each_member's_sign": {"agree": 3, "disagree": 0}, "on_each_pair's_order": {"agree": 3, "disagree": 0}, "mean_difference": -0.12, "mean_absolute_difference_as_percent_of_the_mean_size": 1.1, "mean_absolute_difference_in_changes_between_members_as_percent_of_their_mean_size": 15.6}, "B2GP-PLYP-D3(BJ) against ωB97M-V": {"on_each_member's_sign": {"agree": 3, "disagree": 0}, "on_each_pair's_order": {"agree": 3, "disagree": 0}, "mean_difference": -0.00667, "mean_absolute_difference_as_percent_of_the_mean_size": 0.2, "mean_absolute_difference_in_changes_between_members_as_percent_of_their_mean_size": 5.6}, "CCSD(T) against ωB97M-V": {"on_each_member's_sign": {"agree": 3, "disagree": 0}, "on_each_pair's_order": {"agree": 3, "disagree": 0}, "mean_difference": 0.14, "mean_absolute_difference_as_percent_of_the_mean_size": 1.3, "mean_absolute_difference_in_changes_between_members_as_percent_of_their_mean_size": 17.8}}}, {"quantity": "the threshold at 0 K of dissociative attachment, with the electron on what remains, in eV", "methods_and_checks": ["A threshold is the least energy that an electron has to bring for the parts at rest, with no barrier or resonance calculated, and a negative one means that the step gives out energy. Single points in PySCF, in a triple-zeta basis with diffuse functions (quadruple zeta for CCSD(T)), on ωB97X-D3(BJ) structures, with a shared spin–orbit shift and, unless the value is vertical, zero-point energy. A member may never have been made. Each ion has the lowest form that any start reached. Other isomers weren't searched for, and may lie lower. Thresholds of attachment aren't checked against measurements."], "members": [{"member": "e⁻ + nPrOH → C2H5⁻ + CH2OH", "ωB97M-V": 3.85, "PBE0-D3(BJ)": 3.86, "r²SCAN-D4": 3.67, "B2GP-PLYP-D3(BJ)": 3.86, "CCSD(T)": 3.86}, {"member": "e⁻ + nBuOH → nPr⁻ + CH2OH", "ωB97M-V": 3.69, "PBE0-D3(BJ)": 3.66, "r²SCAN-D4": 3.46, "B2GP-PLYP-D3(BJ)": 3.66, "CCSD(T)": 3.67}, {"member": "e⁻ + HOCH2CH2OH → CH2OH⁻ + CH2OH", "ωB97M-V": 3.79, "PBE0-D3(BJ)": 3.84, "r²SCAN-D4": 3.66, "B2GP-PLYP-D3(BJ)": 3.8, "CCSD(T)": 3.8}], "agreement": {"margin": 0.05, "all methods": {"on_each_member's_sign": {"agree": 3, "disagree": 0}, "on_each_pair's_order": {"agree": 2, "disagree": 0, "too_close_to_tell": 1}}, "PBE0-D3(BJ) against ωB97M-V": {"on_each_member's_sign": {"agree": 3, "disagree": 0}, "on_each_pair's_order": {"agree": 2, "disagree": 0, "too_close_to_tell": 1}, "mean_difference": 0.01, "mean_absolute_difference_as_percent_of_the_mean_size": 0.8, "mean_absolute_difference_in_changes_between_members_as_percent_of_their_mean_size": 50.0}, "r²SCAN-D4 against ωB97M-V": {"on_each_member's_sign": {"agree": 3, "disagree": 0}, "on_each_pair's_order": {"agree": 2, "disagree": 0, "too_close_to_tell": 1}, "mean_difference": -0.18, "mean_absolute_difference_as_percent_of_the_mean_size": 4.8, "mean_absolute_difference_in_changes_between_members_as_percent_of_their_mean_size": 62.5}, "B2GP-PLYP-D3(BJ) against ωB97M-V": {"on_each_member's_sign": {"agree": 3, "disagree": 0}, "on_each_pair's_order": {"agree": 3, "disagree": 0}, "mean_difference": -0.00333, "mean_absolute_difference_as_percent_of_the_mean_size": 0.4, "mean_absolute_difference_in_changes_between_members_as_percent_of_their_mean_size": 25.0}, "CCSD(T) against ωB97M-V": {"on_each_member's_sign": {"agree": 3, "disagree": 0}, "on_each_pair's_order": {"agree": 3, "disagree": 0}, "mean_difference": 0.0, "mean_absolute_difference_as_percent_of_the_mean_size": 0.4, "mean_absolute_difference_in_changes_between_members_as_percent_of_their_mean_size": 18.7}}}]}